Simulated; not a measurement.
{"formula": "TlSe", "space_group": "I4/mcm", "property": "relaxed structure and ground state", "method": {"name": "PBEsol", "program": "dft", "in_general": "The crystal is relaxed with density functional theory in a plane-wave PAW code, using PBEsol, a GGA functional, with spin. DFT starts from a learned potential's guess (PET-MAD or PET-OMat) where that lies near the starting structure, and from the starting structure too where the guess goes far. A few collinear magnetic orders are tried wherever a moment survives, and the relaxation keeps the starting symmetry unless such an order lowers it. All this is at 0 K, for perfectly ordered crystals, without zero-point energy, spin–orbit coupling, a Hubbard U or long-range dispersion forces."}, "structure": {"cell": {"a": 7.947, "c": 6.968}, "sites": [["Tl", "4a", 0, 0, 0.25], ["Tl", "4b", 0, 0.5, 0.25], ["Se", "8h", 0.1832, 0.6832, 0]], "relaxed_in": "PBEsol", "starting_structure": "a measured one from the Crystallography Open Database", "before_relaxation": {"space_group": "I4/mcm", "cell": {"a": 8.02, "c": 6.971}, "sites": [["Tl", "4a", 0, 0, 0.25], ["Tl", "4b", 0, 0.5, 0.25], ["Se", "8h", 0.1784, 0.6784, 0]]}}, "values": {"volume_Å3_per_atom": 27.51, "density_g_per_cm3": 8.55, "formation_energy_eV_per_atom": -0.248, "band_gap_eV": 0.0, "magnetic_order": "none"}, "measured": ["Measured at an unlisted temperature: a = 8.020 Å and c = 6.971 Å (Bradtmöller et al., Zeitschrift für anorganische und allgemeine Chemie 620, 1073, 1994; COD 1523293). The relaxed volume is 1.9% smaller. In the measured cell, the relaxed fractional coordinates put every atom within 0.06 Å of its measured place."], "notes_on_the_results": {"notes": ["Relaxed TlSe: space group I4/mcm, 8 atoms in the primitive cell, 27.51 Å³ per atom, 8.55 g/cm³", "Neighbours: Tl1 has 8 Se at 3.39 Å and 2 Tl at 3.48 Å. Tl2 has 4 Se at 2.70 Å [TlSe₄ tetrahedron, angles 100 to 115°]. Se has 6 Tl (2 at 2.70 and 4 at 3.39 Å, the nearest two 80° apart).", "Formation energy: −0.248 eV per atom, from hcp Tl (space group P6_3/mmc) and trigonal Se (space group P3_121).", "Magnetism: no moments survive from a start with parallel spins.", "Band gap (PBEsol): none, as the valence and conduction bands overlap, by at least 0.28 eV. The density of states at the Fermi level, averaged over about 0.1 eV, is 0.05 per eV per atom."]}, "run_times": {"this_calculation": ["PBEsol single point, 3 runs (8 atoms): from 3 s (192 k-points, light settings) to 15 s (45 k-points, spin-polarised) on 4 vCPUs, summing to 32 s.", "PBEsol relaxation, 2 runs (8 atoms): 21 s (192 k-points, 4 steps) and 28 s (72 k-points, 7 steps) on 4 vCPUs (AMD EPYC).", "PBEsol relaxation (8 atoms, 8×8×8 k-mesh, 4 steps): 19 s on 16 vCPUs (AMD EPYC).", "PBEsol single point with band energies, 2 runs (8 atoms, 192 k-points): 5 s (bands at 9 k-points) and 12 s (bands at 106 k-points) on 4 vCPUs (AMD EPYC).", "PBEsol single point with band energies (8 atoms, 192 k-points, bands at 351 k-points): 17 s on 16 vCPUs (Intel Xeon).", "Together these used 16 vCPU-minutes."]}}